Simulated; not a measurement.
{"formula": "C22H30N4O12Zn3", "space_group": "P-1", "property": "spin–orbit splittings at the band edges", "method": {"name": "r²SCAN with spin–orbit coupling", "program": "dft", "known_error": "In our tests on 11 semiconductors with no atom heavier than tellurium, r²SCAN's split-off energies were typically 5% under the measured ones (in Carrier and Wei, arXiv:cond-mat/0403409), while its gaps are usually too narrow, and its spin splittings have had only one test against measurement (Sakano et al., arXiv:1205.3005)."}, "notes": ["The bands, and so the gap, were made self-consistent with spin–orbit coupling, with no atom moved.", "The crystal has an inversion, which with time reversal keeps every level twofold, so no band's spins are split.", "Coordinates of k are in the reciprocal axes of the conventional cell.", "The remaining notes are on the crystal's structure and ground state.", "The gap in r²SCAN+rVV10 is typically 20 to 30% too narrow, by our tests."], "values": {"r²SCAN_gap_without_the_coupling_eV": 2.53, "r²SCAN_gap_with_the_coupling_eV": 2.53, "valence_top_at": "near k = (0.5, 0.33, 0.25)", "conduction_bottom_at": "zone-boundary point k = (0, 0.5, 0)", "valence_spin_splitting_meV": 0, "valence_spin_splitting_coefficient_α_eV_Å": 0, "conduction_spin_splitting_meV": 0, "conduction_spin_splitting_coefficient_α_eV_Å": 0}, "structure": {"cell": {"a": 8.245, "b": 9.428, "c": 9.905, "alpha": 69.18, "beta": 70.4, "gamma": 71.62}, "sites": [["N", "2i", 0.3192, 0.3073, 0.491], ["N", "2i", 0.3814, 0.5341, 0.3513], ["H", "2i", 0.0114, 0.305, 0.2505], ["H", "2i", 0.04, 0.6631, 0.4315], ["H", "2i", 0.0857, 0.143, 0.3942], ["H", "2i", 0.1287, 0.5106, -0.0007], ["H", "2i", 0.1396, 0.7652, 0.5777], ["H", "2i", 0.2212, 0.6685, 0.9779], ["H", "2i", 0.2205, 0.5084, 0.1381], ["H", "2i", 0.2917, 0.7669, 0.3574], ["H", "2i", 0.2942, 0.737, 0.1893], ["H", "2i", 0.3359, 0.2337, 0.2104], ["H", "2i", 0.3311, 0.1486, 0.081], ["H", "2i", 0.339, 0.5403, 0.7221], ["H", "2i", 0.4155, 0.828, 0.5465], ["H", "2i", 0.4467, 0.2999, 0.0185], ["H", "2i", 0.4953, 0.723, 0.2296], ["Zn", "1a", 0, 0, 0], ["Zn", "2i", 0.2308, 0.1522, 0.6774], ["C", "2i", 0.0216, 0.7981, 0.6616], ["C", "2i", 0.0279, 0.3382, 0.8606], ["C", "2i", 0.049, 0.9107, 0.7235], ["C", "2i", 0.0672, 0.537, 0.4679], ["C", "2i", 0.1454, 0.5832, 0.0558], ["C", "2i", 0.2496, 0.4598, 0.4405], ["C", "2i", 0.3633, 0.7004, 0.2768], ["C", "2i", 0.4235, 0.9207, 0.8582], ["C", "2i", 0.4137, 0.199, 0.1095], ["C", "2i", 0.4621, 0.5742, 0.6577], ["C", "2i", 0.4977, 0.2855, 0.4295], ["O", "2i", 0.028, 0.0925, 0.1429], ["O", "2i", 0.0236, 0.215, 0.83], ["O", "2i", 0.1473, 0.0032, 0.6335], ["O", "2i", 0.1623, 0.3891, 0.8154], ["O", "2i", 0.2767, 0.9094, 0.9492], ["O", "2i", 0.4466, 0.0286, 0.7359]], "relaxed_in": "r²SCAN+rVV10", "starting_structure": "a measured one from the Crystallography Open Database"}, "ground_state": {"method": "r²SCAN+rVV10", "program": "dft", "energy_above_hull_meV_per_atom": 134, "magnetic_order": "none"}, "notes_on_the_results": {"notes": ["Without the coupling, neither edge is a threefold level that lies clear of the other bands, so no split-off energy is given.", "The remaining notes are on the crystal's structure and ground state.", "Its volume ends 5% smaller than in the measured structure from which it began. The calculation leaves out thermal and zero-point expansion."]}, "run_times": {"this_property": ["r²SCAN single point, 2 runs (71 atoms): 14 s (3×3×3 k-mesh) and 28 s (72 k-points) on 16 vCPUs (AMD EPYC).", "r²SCAN single point with band energies, 3 runs (71 atoms, 3×3×3 k-mesh): from 16 s (bands at 30 k-points) to 39 s (bands at 70 k-points) on 16 vCPUs (AMD EPYC), summing to 78 s.", "r²SCAN+SOC single point with band energies (71 atoms, 3×3×3 k-mesh, with a search for the band edges over many further k-points): 43 s on 16 vCPUs (AMD EPYC).", "Together these used 43 vCPU-minutes."]}}